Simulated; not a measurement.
{"formula": "LuGa3", "space_group": "Pm-3m", "property": "electric field gradients and quadrupole couplings", "method": {"name": "r²SCAN", "program": "dft", "known_error": "In our tests on 74 crystals, 83 quadrupole couplings of various elements lay typically 10% from the measured ones, and within 25% four times in five, though small ones can be far off."}, "notes": ["The gradients are for atoms at rest. Vzz is the tensor's principal value of largest size. A coupling is the size of eQVzz/h, for the isotope's tabulated quadrupole moment Q (Stone, IAEA, INDC(NDS)-0833, 2021).", "Spin–orbit coupling is left out, which can move the gradients at and beside Lu. In our tests it moved some heavy elements' by next to nothing, and Bi's in Bi₂Se₃ by over half."], "values": {"sites": {"Lu": {"Vzz_1e21_V_per_m2": 0.0}, "Ga": {"Vzz_1e21_V_per_m2": 7.53, "asymmetry": 0.0, "Vzz_axis": "along ⟨100⟩", "isotope": "69Ga", "quadrupole_coupling_size_MHz": 31.1, "highest_NQR_line_MHz": 15.6}}}, "structure": {"cell": {"a": 4.163}, "sites": [["Lu", "1a", 0, 0, 0], ["Ga", "3c", 0, 0.5, 0.5]], "relaxed_in": "r²SCAN", "starting_structure": "a measured one from the Crystallography Open Database"}, "ground_state": {"method": "r²SCAN", "program": "dft", "energy_above_hull_meV_per_atom": 0, "magnetic_order": "none"}, "notes_on_the_results": {"notes": ["Among the atoms of Ga, Vzz lies along 3 different directions.", "By Löwdin's projections, Ga's p orbital along the axis of Vzz holds 0.55 electrons, and the two across it 0.72 each on average. These counts move charge from anions to cations, so they compare only between sites with like neighbours, and to about 0.03 electron. In our tests an imbalance of under 0.2 electron followed the gradient poorly."]}, "run_times": {"this_property": ["r²SCAN single point with electric field gradients, 2 runs (4 atoms): 16 s (5,488 k-points) and 17 s (13,718 k-points) on 4 vCPUs (AMD EPYC).", "r²SCAN single point (4 atoms, 2,916 k-points): 9 s on 4 vCPUs (AMD EPYC).", "Together these used 2.8 vCPU-minutes."]}}